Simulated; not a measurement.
{"formula": "Sc3Cu2Ge4", "space_group": "C2/m", "property": "Bader charges", "method": {"name": "r²SCAN, with Bader's analysis of the density", "program": "our DFT code", "known_error": "In our tests on over 100 crystals, our DFT code's and VASP's mean charges of an element differed by 0.01 e in the median, and by about 0.3 e at most, in perchlorates, where our DFT code's match a calculation with all the electrons."}, "notes": ["Sites are numbered by element in the order of the structure's list, and are given only where an element's atoms differ by 0.05 e or more.", "A Bader charge is not an oxidation state: in a salt it's usually smaller, and in an alloy it also counts how the atoms share the space.", "Our own script averages the atoms' charges, and gives any maximum of the density on a bond between two like atoms of a non-metal or metalloid to those atoms.", "Electrons between the atoms, as in an electride, count as an atom's unless the density has a maximum there."], "structure": {"cell": {"a": 10.361, "b": 4, "c": 7.767, "beta": 107.92}, "sites": [["Sc", "2a", 0, 0, 0], ["Sc", "4i", 0.3738, 0, 0.306], ["Cu", "4i", 0.305, 0, 0.6242], ["Ge", "4i", 0.0726, 0, 0.3906], ["Ge", "4i", 0.2959, 0, 0.9296]], "relaxed_in": "r²SCAN", "starting_structure": "a calculated one from the Alexandria database"}, "values": {"mean_charges_e": {"Sc": 1.53, "Cu": -0.3, "Ge": -0.99}, "charges_of_unlike_sites_e": {"Ge1": -0.95, "Ge2": -1.04}, "mean_basin_volumes_Å3": {"Sc": 11.6, "Cu": 14.2, "Ge": 22.5}}, "ground_state": {"method": "r²SCAN", "program": "our DFT code", "energy_above_hull_meV_per_atom": 39, "magnetic_order": "none"}, "run_times": {"this_property": ["Our DFT code, r²SCAN single point with Bader charges (9 atoms, 675 k-points): 17 s on 16 vCPUs (AMD EPYC)."]}}